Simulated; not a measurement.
{"formula": "MgZnSe2", "space_group": "Pmc2_1", "property": "point defect", "of": {"defect": "Zn on Mg's site"}, "method": {"name": "HSE06 supercell at one k-point, with the atoms held where r²SCAN+rVV10 left them after a search in PBEsol, and corrected for its size", "program": "VASP 6.6.1, with our DFT code for the band gap and the permittivities, and pydefect 0.10.1 for the correction"}, "notes": ["Charges from +2 to −2 were calculated, in a supercell of 48 atoms whose images lie 9.8 Å apart. There, at one mean-value k-point, away from Γ, VASP relaxed 15 defect structures with PBEsol, and then, with r²SCAN+rVV10, the best at each charge that the defect held. A relaxation stops, often at its first step in the second functional, once it is predicted to gain under 4 meV more in the first or 8 meV in the second, and that gain is counted. One that runs out of steps may have up to 50 meV left. The size correction (after Kumagai and Oba) uses a static permittivity of 7.6 to 8.1 by axis.", "VASP then ran HSE06 on one of the defect's structures and on the perfect cell, with the atoms held. Those are the states that were stable in r²SCAN or might become so, and the hybrid hasn't tested any other charge. The valence-band top is the perfect cell's highest level, moved by r²SCAN's step from its k-point to the true top, and the gap of 3.0 eV is HSE06's by our DFT code.", "An electron that might trap itself beside it wasn't sought. Only the nearest neighbours are listed, so longer bonds may be left out.", "The remaining notes are on the crystal's structure and ground state.", "The gap in r²SCAN+rVV10 is typically 20 to 30% too narrow, by our tests."], "caution": "Some of these results are doubtful; see the notes after them.", "values": {"host_band_gap_eV": 3.0, "stable_charges": [0], "transition_levels": []}, "structure": {"cell": {"a": 4.081, "b": 7.11, "c": 6.685}, "sites": [["Mg", "2a", 0, 0.1706, 0], ["Zn", "2b", 0.5, 0.3363, 0.4994], ["Se", "2a", 0, 0.1738, 0.3841], ["Se", "2b", 0.5, 0.3436, 0.8662]], "relaxed_in": "r²SCAN+rVV10", "starting_structure": "a calculated one from the Alexandria database"}, "ground_state": {"method": "r²SCAN+rVV10", "program": "our DFT code", "energy_above_hull_meV_per_atom": 27, "magnetic_order": "none"}, "notes_on_the_results": {"notes": ["The defect is neutral at every Fermi level, with no level found in the gap. No positive state was found to be stable in the gap. No negative state was found to be stable in the gap.", "Counting from the valence-band top, the study from r²SCAN+rVV10's energies, in the same gap, has no level in the gap.", "At a charge of 0, it has 4 Se at 2.46 Å, where Mg had 4 Se at 2.56 Å.", "HSE06 often makes so wide a gap too narrow, by a few tenths of an eV or, in the widest, by over 2 eV, so levels may lie further from one edge or both than is given, and one just inside the true gap may be missed.", "Another form of this crystal is 3 meV per atom lower, so this one may be unstable to a distortion that this supercell can't hold."], "on_the_method": {"known_error": "This sort of defect wasn't checked systematically, but donors' levels deeper than 0.1 eV were 0.3 eV from measured ones on average, and anion vacancies' 0.5 eV."}}, "run_times": {"this_property": ["Our DFT code, r²SCAN single point, 2 runs (8 atoms): 7 s (54 k-points) and 10 s (192 k-points) on 4 vCPUs (AMD EPYC).", "Our DFT code, r²SCAN single point with band energies, 2 runs (8 atoms, 54 k-points): 8 s (bands at 4 k-points) and 16 s (bands at 78 k-points) on 4 vCPUs (AMD EPYC).", "Our DFT code, HSE06 single point (8 atoms, 54 k-points): 43 s on 16 vCPUs (Intel Xeon).", "Our DFT code, r²SCAN single point with band energies (8 atoms, 108 k-points, bands at 4 k-points): 7 s on 4 vCPUs (AMD EPYC).", "Our DFT code, r²SCAN DFPT Γ-point phonons, permittivity and Born charges with their ground state (8 atoms, 90 k-points, further k-points of its own for the field's response): 95 s on 16 vCPUs (Intel Xeon).", "pydefect, finite-size charge corrections, 17 runs: 2 to 3 s each on 4 vCPUs (AMD EPYC), summing to 37 s.", "Its runs, timed or not, include those on the perfect crystal, and the semilocal search for the defect's structures."]}}